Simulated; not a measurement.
{"conductor": "WSi2 (C11b)", "space_group": "I4/mmm (139)", "shape": "a free-standing wire along [110]", "atoms_in_the_bare_cut's_repeat": "W2Si4", "nominal_diameter_nm_at_r²SCAN's_lattice": 0.48, "series": ["The wires of WSi2 (C11b) along [110]"], "about": "The ballistic conductance counts the channels that are open along the current, with the atoms at rest. It's the most that this perfect periodic structure could pass, with ideal contacts, and isn't a resistivity: a real line conducts far less once it's longer than a mean free path, and roughness can scatter its surface's states most.", "method": "Plane-wave PAW DFT in VASP, in r²SCAN, PBEsol, RPBE and PBEsol+SOC, at 450 eV, with the datasets Si and W_sv, about 11 Å of vacuum and no dipole correction. The structure is r²SCAN's, and in PBEsol and RPBE it's scaled evenly to that method's own bulk volume, without being relaxed again. PBEsol+SOC adds spin–orbit coupling to PBEsol's converged potential, without further self-consistency. The self-consistent run, which gives the work function, has a Gaussian smearing of 0.06 eV, and k-points that span 150 Å or more. In its fixed potential we took the bands and their slopes at 90 k-points in r²SCAN, on a mesh that is 10 times as fine near the Fermi level. Our own script then continued each level linearly across its cell of that mesh, found the chemical potential at 300 K, and averaged the number of open channels over the electrons' energies. The bulk's values are calculated likewise, along the same direction. The nominal diameter and cross-section are those of a cylinder that holds the conductor's atoms at the bulk's mean volume for an atom. The excess energy is at 0 K, over as much of the bulk crystal as its atoms make. 1 fΩ m² is 10⁻¹⁵ Ω m², and one quantum is 77.5 µS.", "structure_found_by": "Of the round cuts of about this diameter through the crystal, we took the one that breaks the fewest bonds for its girth and keeps near the formula, by a count of bonds and not by DFT. It keeps r²SCAN's bulk lattice along its axis, in the shortest repeat. PBEsol relaxed all its atoms, both as cut and from a shaken start with no symmetry. The shaken one ended 0.985 eV lower, and r²SCAN then relaxed that. Longer repeats and other packings weren't searched, so it needn't be the lowest form, and a real wire might reconstruct or break up. r²SCAN's relaxation has 0.1 eV of smearing, and k-points that span 40 Å or more. With those it also tried a start with parallel moments and one with mixed signs. No moment of 0.1 μB stayed that lowers the cell by 3 meV. r²SCAN's final run at that structure had no spin and a conductance along [110] of 1.05 per fΩ m². Another start ended 3 meV lower, with a largest moment of 0.08 μB and a conductance along [110] of 0.768 per fΩ m². On k-points that span 150 Å, a new start gained 3.2 meV at best. We then relaxed it once more, from that other start, with those k-points and the final run's smearing, and with each stage taking the last one's density. It then lay 3 meV below the first of those two states. The results are all at this last structure, where the other methods have no spin, unless a start from r²SCAN's moments, scaled up, ended over 3 meV lower, and a gain of under 30 meV held on denser k-points (PBEsol+SOC had no such start). Another magnetic order may be lower still.", "tests": "Our sums gave free electrons' exact conductance within 1% in one, two and three dimensions, but they can miscount at a node or a small gap, usually upwards, unless the mesh there is very fine. Several metals' bulk conductances are within about 1% of those that a second code, our DFT code, gave by another method, and CoSi's and CuAl2's within 3%. A finer mesh moved most tested bulks' by at most about 1%. In six wires, of Cu, Ru, Mo, NiAl, CoSi and NbAs, a cutoff of 600 eV, 5 Å more vacuum or denser k-points in the self-consistent run moved r²SCAN's conductance by at most 1.3%, its excess energy by 0.2% and its work function by 0.09 eV (2%). Two other settings matter more. ", "lab_check": "The conductance hasn't been checked against measurements. The work functions missed our check, on 24 clean faces of ten elements, in films of 1.5 nm or more, against Derry, Kern and Worth's recommended values (as arXiv:1902.07811 quotes them). On average r²SCAN's were 0.28 eV (5.9%) off, PBEsol's 0.20 eV (4.2%) and RPBE's 0.41 eV (8.7%), mostly too low, where our mark was 5%. Their changes between faces were 38 to 43% off, against a mark of 35%, though about 89% had the right sign.", "doubts": ["Some of these results are doubtful; see the notes after them."], "results": {"r²SCAN": {"ballistic_conductance_along": {"[110]": {"in_quanta_of_2e2_over_h": 1.74, "per_area_of_the_cross_section_per_fOhm_m2": 0.758, "the_bulk's_per_fOhm_m2": 0.131, "over_the_bulk's": 5.78, "quanta_with_the_chemical_potential_shifted_by_eV": {"-0.2": 2.51, "-0.1": 2.31, "+0.1": 1.76, "+0.2": 2.52}, "percent_in_the_up_spin": 14, "conductivity_over_the_bulk's_if_all_states_had_one_lifetime": 5.62}}, "density_of_states_at_the_chemical_potential_per_eV_and_atom_of_the_conductor": 0.327, "the_bulk's_density_of_states": 0.0638, "work_function_eV": 4.5, "excess_energy_eV_per_atom": 1.564, "excess_energy_per_nominal_surface_J_m2": 2.22, "moments_in_the_atoms'_spheres_muB": {"least": -0.02, "most": 0.08, "sum": 0.08}}, "PBEsol": {"lengths_scaled_by": 0.9988, "ballistic_conductance_along": {"[110]": {"in_quanta_of_2e2_over_h": 1.72, "per_area_of_the_cross_section_per_fOhm_m2": 0.752, "the_bulk's_per_fOhm_m2": 0.138, "over_the_bulk's": 5.47, "quanta_with_the_chemical_potential_shifted_by_eV": {"-0.2": 2.28, "-0.1": 2.0, "+0.1": 1.12, "+0.2": 2.72}, "conductivity_over_the_bulk's_if_all_states_had_one_lifetime": 3.55}}, "density_of_states_at_the_chemical_potential_per_eV_and_atom_of_the_conductor": 0.542, "the_bulk's_density_of_states": 0.073, "work_function_eV": 4.48, "excess_energy_eV_per_atom": 1.695, "excess_energy_per_nominal_surface_J_m2": 2.41}, "RPBE": {"lengths_scaled_by": 1.0097, "ballistic_conductance_along": {"[110]": {"in_quanta_of_2e2_over_h": 2.23, "per_area_of_the_cross_section_per_fOhm_m2": 0.958, "the_bulk's_per_fOhm_m2": 0.133, "over_the_bulk's": 7.21, "quanta_with_the_chemical_potential_shifted_by_eV": {"-0.2": 2.67, "-0.1": 2.09, "+0.1": 1.22, "+0.2": 2.9}, "conductivity_over_the_bulk's_if_all_states_had_one_lifetime": 5.32}}, "density_of_states_at_the_chemical_potential_per_eV_and_atom_of_the_conductor": 0.589, "the_bulk's_density_of_states": 0.0739, "work_function_eV": 4.39, "excess_energy_eV_per_atom": 1.362, "excess_energy_per_nominal_surface_J_m2": 1.89}, "PBEsol+SOC": {"lengths_scaled_by": 0.9988, "ballistic_conductance_along": {"[110]": {"in_quanta_of_2e2_over_h": 1.59, "per_area_of_the_cross_section_per_fOhm_m2": 0.696, "the_bulk's_per_fOhm_m2": 0.132, "over_the_bulk's": 5.28, "quanta_with_the_chemical_potential_shifted_by_eV": {"-0.2": 2.22, "-0.1": 1.99, "+0.1": 1.11, "+0.2": 2.76}, "conductivity_over_the_bulk's_if_all_states_had_one_lifetime": 3.33}}, "density_of_states_at_the_chemical_potential_per_eV_and_atom_of_the_conductor": 0.514, "the_bulk's_density_of_states": 0.073}}, "agreement_on_the_conductance_per_area": {"[110]": {"range_across_methods_as_percent_of_their_mean": 33, "it_is": "above the bulk's in every method"}}, "inside_the_wire": {"about": "In r²SCAN. The shares of the conductance along [110] weigh each state by its projections on the atoms' spheres, which favour d orbitals.", "a_bond_joins_atoms_of_the_ideal_cut_within_A": 3.13, "percent_of_the_bulk's_bonds_lost": 53, "mean_change_in_a_bond's_length_percent": -0.7, "widest_distance_across_between_nuclei_A": 3.3, "percent_of_atoms_that_lost_a_bond": 100, "percent_of_the_conductance_on_those": 100}, "structure_in_r²SCAN": {"repeat_A": [[4.5451, 0.0, 0.0]], "currents'_directions": {"[110]": [1.0, 0.0, 0.0]}, "atoms_A": [["W", 0.608, 2.546, 6.202], ["Si", 2.82, 2.496, 7.397], ["Si", 2.82, 2.491, 5.006], ["W", 1.675, 4.661, 6.197], ["Si", -0.537, 4.716, 7.392], ["Si", -0.537, 4.711, 5.002]]}, "notes_on_the_results": {"doubts": ["An atom moved by 0.6 Å from the ideal cut, so this has partly rebuilt itself, and may no longer have the named faces or the crystal's packing.", "It has moments in r²SCAN, unlike the bulk in these runs. r²SCAN tends to overestimate a metal's moments, so they may be too large or spurious.", "Only r²SCAN's values are of a state with spin, as the other methods' final runs have none, which is part of their spread.", "In r²SCAN two starts ended in different states of the spins, and this is the lowest that we found."]}, "run_times": ["r²SCAN relaxation of a bulk crystal, in VASP, 2 runs (3 atoms): 59 to 133 s each on 16 vCPUs (AMD EPYC, Intel Xeon).", "r²SCAN bands of a bulk crystal, in VASP (3 atoms): 1,541 s on 32 vCPUs (Intel Xeon).", "PBEsol relaxation of a bulk crystal, in VASP, 2 runs (3 atoms): 16 to 63 s each on 16 vCPUs (AMD EPYC, Intel Xeon).", "PBEsol bands of a bulk crystal, in VASP (3 atoms): 377 s on 32 vCPUs (Intel Xeon).", "RPBE relaxation of a bulk crystal, in VASP, 2 runs (3 atoms): 25 to 100 s each on 16 vCPUs (AMD EPYC, Intel Xeon).", "RPBE bands of a bulk crystal, in VASP (3 atoms): 729 s on 32 vCPUs (AMD EPYC).", "PBEsol bands with spin–orbit coupling of a bulk crystal, in VASP (3 atoms): 2,118 s on 32 vCPUs (Intel Xeon).", "PBEsol relaxation of a wire, in VASP, 2 runs (6 atoms): 70 to 202 s each on 16 vCPUs (Intel Xeon).", "r²SCAN relaxation of a wire, in VASP (6 atoms): 98 s on 16 vCPUs (Intel Xeon).", "r²SCAN single point of a wire, in VASP, 7 runs (6 atoms): 66 to 444 s each on 16 vCPUs (AMD EPYC, Intel Xeon).", "r²SCAN bands of a wire, in VASP, 2 runs (6 atoms): 529 to 984 s each on 16 vCPUs (AMD EPYC).", "r²SCAN single point of a bulk crystal, in VASP (3 atoms): 769 s on 16 vCPUs (AMD EPYC).", "PBEsol bands of a wire, in VASP, 2 runs (6 atoms): 179 to 228 s each on 16 vCPUs (AMD EPYC).", "PBEsol single point of a bulk crystal, in VASP (3 atoms): 425 s on 16 vCPUs (AMD EPYC).", "RPBE bands of a wire, in VASP, 2 runs (6 atoms): 207 to 277 s each on 16 vCPUs (AMD EPYC, Intel Xeon).", "RPBE single point of a bulk crystal, in VASP (3 atoms): 388 s on 16 vCPUs (AMD EPYC).", "PBEsol bands with spin–orbit coupling of a wire, in VASP, 2 runs (6 atoms): 632 to 938 s each on 16 vCPUs (AMD EPYC).", "r²SCAN relaxation and then bands of a wire, in VASP (6 atoms): 1,639 s on 16 vCPUs (AMD EPYC).", "PBEsol single point of a wire, in VASP (6 atoms): 180 s on 16 vCPUs (AMD EPYC).", "RPBE single point of a wire, in VASP (6 atoms): 138 s on 16 vCPUs (AMD EPYC)."]}